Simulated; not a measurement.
{"formula": "NaCuZrS3", "space_group": "Cmcm", "property": "point defect", "of": {"defect": "Na on Cu's site"}, "method": {"name": "HSE06 supercell at one k-point, with the atoms held where r²SCAN left them after a search in PBEsol, and corrected for its size", "program": "VASP 6.6.1, with our DFT code for the band gap and the permittivities, and pydefect 0.10.1 for the correction"}, "notes": ["Charges from +2 to −2 were calculated, in a supercell of 60 atoms whose images lie 9.8 Å apart. There, at one mean-value k-point, away from Γ, VASP relaxed 17 defect structures with PBEsol, and then, with r²SCAN, the best at each charge that the defect held. A relaxation stops, often at its first step in the second functional, once it is predicted to gain under 4 meV more in the first or 8 meV in the second, and that gain is counted. One that runs out of steps may have up to 50 meV left. The size correction (after Kumagai and Oba) uses a static permittivity of 10 to 69 by axis.", "VASP then ran HSE06 on one of the defect's structures and on the perfect cell, with the atoms held. Those are the states that were stable in r²SCAN or might become so, and the hybrid hasn't tested any other charge. The valence-band top is the perfect cell's highest level, moved by r²SCAN's step from its k-point to the true top, and the gap of 1.4 eV is HSE06's by our DFT code.", "An electron that might trap itself beside it wasn't sought. Only the nearest neighbours are listed, so longer bonds may be left out.", "The remaining notes are on the crystal's structure and ground state.", "r²SCAN puts Cu's and Ag's filled d levels too high, so such a compound's gap is typically 0.6 to 1.1 eV too narrow, and can close."], "structure": {"cell": {"a": 3.704, "b": 12.969, "c": 9.782}, "sites": [["Na", "4c", 0, 0.2501, 0.25], ["Cu", "4c", 0, 0.5302, 0.25], ["Zr", "4a", 0, 0, 0], ["S", "4c", 0, 0.9229, 0.25], ["S", "8f", 0, 0.3693, 0.5604]], "relaxed_in": "r²SCAN", "starting_structure": "a calculated one from the Materials Project"}, "values": {"host_band_gap_eV": 1.4, "stable_charges": [0], "transition_levels": []}, "ground_state": {"method": "r²SCAN", "program": "our DFT code", "energy_above_hull_meV_per_atom": 0, "magnetic_order": "none"}, "notes_on_the_results": {"notes": ["The defect is neutral at every Fermi level, with no level found in the gap. No positive state was found to be stable in the gap. No negative state was found to be stable in the gap.", "Counting from the valence-band top, the study from r²SCAN's energies, in the same gap, has no level in the gap.", "At a charge of 0, it has 4 S at 2.48 Å, where Cu had 4 S at 2.27 to 2.32 Å."], "on_the_method": {"known_error": "This sort of defect wasn't checked systematically, but donors' levels deeper than 0.1 eV were 0.3 eV from measured ones on average, and anion vacancies' 0.5 eV."}}, "run_times": {"this_property": ["Our DFT code, r²SCAN single point (12 atoms, 48 k-points): 5 s on 4 vCPUs (AMD EPYC).", "Our DFT code, HSE06 single point with band energies (12 atoms, 96 k-points, bands at 1 k-point): 95 s on 16 vCPUs (AMD EPYC).", "Our DFT code, r²SCAN single point with band energies (12 atoms, 96 k-points, bands at 4 k-points): 12 s on 4 vCPUs (AMD EPYC).", "Our DFT code, r²SCAN DFPT Γ-point phonons, permittivity and Born charges with their ground state (12 atoms, 120 k-points, 675-point k-mesh for the density and further k-points of its own for the field's response): 2.2 min on 16 vCPUs (AMD EPYC).", "pydefect, finite-size charge corrections, 15 runs: 2 to 5 s each on 4 vCPUs (AMD EPYC), summing to 48 s.", "Its runs, timed or not, include those on the perfect crystal, and the semilocal search for the defect's structures."]}}